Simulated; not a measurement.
{"film": "amorphous In–La oxide (In:La = 5:1)", "defect": "one added H", "series": "Added H atoms in amorphous In–La oxide (In:La = 5:1), from site to site", "method": "Plane-wave PAW DFT in our DFT code, at the one k-point (¼, ¼, ¼) and at the film's own fixed lattice. r²SCAN found the structures, with the middle of a smooth cutoff at 330 eV in the searches and then at 540 eV. HSE06, DD-PBE0 and HISS are single points at those structures, at 510 eV. DD-PBE0 has 1/ε∞ = 0.245 of exact exchange, by the film's calculated ε∞, and HISS is a double range-separated hybrid. An even number of electrons was relaxed without spin, and then tested for a lower magnetic state in r²SCAN, but in the hybrids only at saddles with a narrow gap. \"HSE06, relaxed\" is no single point, but has each structure converged again in HSE06. At each charge DFT relaxed starting structures about the site, and for a full shell that stayed there a learned potential proposed more. The lowest form at the site was taken, which needn't be the lowest in the cell. Where hops were searched, it then settled, step by step, into any lower minimum that it reaches with its electrons kept, either over less than 0.2 eV or, if that minimum is no hop away, by a way no higher than its lowest hop. Values are for the settled form unless they say otherwise. H was searched throughout one sphere, of radius 3.5 Å about an O, so its forms lie at different places. At +1 it's a hydroxyl. At −1 it was searched as H⁻ on metal, and separately as a hydroxyl beside two electrons that metals trap within 4.2 Å of the H, and a level takes the lower of those in each method unless it says otherwise. That second search mostly began by drawing two metals together as the O between them made way, or by making room for a lone pair on any Sn, Sb or Ge. It had no learned potential, hops or settling, so how fast its form arises is unknown, and charge 0 wasn't started from it. A hop moves an O or H by over 1.5 Å to another site, or changes what an H is bonded to. It keeps any trapped electrons at every minimum and saddle on its way, and in r²SCAN has a barrier back of at least 0.15 eV. Its barrier is r²SCAN's highest saddle over the start, with no zero-point energy or correction for images. Where it has several, those within 0.1 eV of that one were tested too, and some lower ones, as where its prefactor is large. Its rate adds the waiting time over any of them that lengthens the wait by a quarter or more in some method. An untested one may still be the slowest. A rate is along that one way, and counts no time in any minimum but the start. A hop's end may fall further. A single hop may be undone, so these aren't the activation energies of diffusion. Climbing-image nudged elastic bands (NEBs) ran towards the likeliest neighbouring minima. A saddle was sought at each hump, and any that converged was relaxed down both sides, until saddles, or NEBs with no hump, joined the two ends, or a few rounds had run. The lowest hops found are given, with each sort of end in turn. Rates are from harmonic transition-state theory with quantum modes and no thermal expansion, times Skodje and Truhlar's tunnelling factor for a parabolic barrier. A prefactor is one saddle's rate divided by exp(−barrier/kT), so it includes the zero-point energy, which the barrier leaves out. Every method's rate has r²SCAN's prefactor, in which any other mode within 15 cm⁻¹ of zero counts as 15. The modes are the whole cell's, at the lower cutoff. Structures and charges are r²SCAN's. A metal counts as bonded to O and to H within 2.65 and 2.45 Å for In and 3.2 and 2.9 Å for La. A bond to O is broken or made if it passes that by 0.15 Å on both sides. Coordinates are in Å from the O, the vacant site, the H or the middle of two H.", "film's_making": "The film is modelled by 6 cubic and periodic cells of 150 atoms, with no surface and no hydrogen of their own. They're fully oxidised (In at +3, La at +3), so no cation dopes them, and they have no carriers. A learned potential cooled each from a melt, at 30 K/ps from 1,900 to 700 K, at no pressure. Its cations began mixed at random, and cells so small can't show whether they would separate. r²SCAN relaxed the cells to zero pressure, though a cube keeps a shear stress, mostly of 1 to 2 GPa, and aged them: it put a vacancy (neutral, and +2) or a proton at each O, or a hydride beside each metal atom, relaxed, undid that and relaxed again, and kept forms that were over 0.04 eV lower with no O–O or metal–metal bond. A wider search can still find lower ones. A sputtered or ALD film isn't made so, and its structure may differ.", "known_errors": "A random sample of defects was repeated, across some tens of amorphous oxides of In or Sn with various other cations. At the same structures, 55 r²SCAN barriers differed in VASP by 0.04 eV (root mean square; 5% of their mean). Against the RPA at the same structures, 227 barriers differed by 14% of their mean in r²SCAN, 8% in HSE06, 7% in DD-PBE0 and 18% in HISS (root mean squares). On average r²SCAN's were 7% lower, and HISS's 7% higher. The following tests are of the same methods in amorphous In–Ga–Zn oxides, and not in this film. At 34 sites r²SCAN's search was repeated with twice the effort and another seed. Of their 50 lowest barriers, 37 stayed within 0.05 eV. The rest moved by a median of 24%, and three several-fold, mostly as the defect began in another form. At the full cutoff and with opposite finite differences, 12 hops' r²SCAN prefactors moved by 0.08 of a decade (root mean square; 20%), but the harmonic approximation itself wasn't tested. Converged again in cells eight times as large, in r²SCAN at the lower cutoff, 61 barriers moved by 0.10 eV (root mean square; 12% of their mean), and most where the defect rearranges the film widely. Nine more had saddles whose filled level lay over r²SCAN's conduction edge or within 0.3 eV of it, and at least four of those ionised. Even with their electrons kept at the defect, the nine fell by 25% on average (17% in HSE06 at those structures), and two by over 75%. ", "lab_check": "Nothing that this method gives for defects in this film has been checked against measurements. Against six measured amorphous oxides with Sn or Mg, HSE06's gaps were on average 31% too narrow, and HISS's and DD-PBE0's 12 and 15% off (root mean squares). What follows is of the same method in oxides of In, Ga and Zn alone. We found no measurement of single hops in a film, or of H⁻'s, so only H⁺'s long-range diffusion was tested. For H⁺ in crystalline In₂O₃, HSE06's diffusivity at 450 °C was 6 times the measured one, within our bar of 30 times, but its activation energy was 44% (0.21 eV) too high, which misses our bar of 25%. In amorphous InGaZnO₄, HSE06's diffusivity (a geometric mean of eight cells) was off from four measured ones by a factor of 12 (from the logarithms' root mean square), within the bar of 30, being about 12 times too low at 100 °C and 19 times too high at 400. Its activation energy was 54% (0.44 eV) over the slope through those four, which misses the bar of 25%, and the other methods' were 46 to 68% over. The search was widened after the first comparison, in which HSE06 had a factor of 14 and 61%. The four are from one study, by way of a later paper's figure, of films rich in H whose ratio we took to be 1:1:1, and don't lie on one line: deuterium's slope up to 200 °C is 0.89 eV, and H's from 300 °C is 1.29. In crystalline ZnO, where we set no bar as measured slopes disagree, HSE06's diffusivity at 300 °C was about 85 times two measured ones, which traps may lower. Models of films' anneals and transistors' drift that were built on like calculations have missed their tests against measurements.", "cell": {"atoms": "In50 La10 O90", "side_Å": 12.73, "film's_density_g/cm³": 6.82}, "site": "cell 6, site 114, an O that was chosen at random, apart from its cell's others", "charges": [{"charge": "+1", "start": {"hydrogen_is": "a hydroxyl", "hydrogen": [{"nearest_O_Å": 0.987, "next_O_Å": 1.66, "between_those_O_Å": 2.57, "nearest_O's_metals": "In at 2.27 Å (6 O), La at 2.35 Å (9 O)", "Bader_charge_e": 0.6}]}, "search": "15 relaxations at neighbouring places, 31 NEBs and 39 saddles", "hops": [{"hop": "the proton moves to another O", "saddles_on_the_way": 4, "at_the_highest": "H turns on its O", "H_moves_Å": [3.98], "film's_change": {"furthest_move": "O by 1.59 Å", "move_over_0.5_Å": "4 O", "bonds_broken": "1 In–O", "bonds_made": "4 In–O"}, "saddle": {"its_unstable_mode_moves_most": "H", "hydrogen": [{"nearest_O_Å": 0.963, "next_O_Å": 1.85, "between_those_O_Å": 2.65, "nearest_O's_metals": "In at 2.28 Å (6 O), La at 2.34 Å (8 O), In at 2.38 Å (6 O)", "Bader_charge_e": 0.56}], "atoms_within_3.5_Å_of_the_moving_H_xyz": "H 0.00 0.00 0.00; O -0.60 0.55 0.51; O 1.68 -0.76 0.18; O -1.00 -0.92 -1.75; In 1.27 -0.18 -1.89; In -1.61 -1.60 0.35; In 1.38 1.63 0.89; O 1.26 1.95 -1.28; In 1.01 -1.29 2.33; O -1.10 -1.48 2.35; O 0.03 -3.16 0.41; O 1.53 0.73 2.78; La -2.21 2.15 1.07; O -3.33 -0.37 0.01; O 0.10 3.22 1.24", "imaginary_wavenumber_cm⁻¹": 452}, "end": {"hydrogen_is": "a hydroxyl", "hydrogen": [{"nearest_O_Å": 0.978, "next_O_Å": 2.17, "between_those_O_Å": 3.11, "nearest_O's_metals": "In at 2.21 Å (6 O), In at 2.38 Å (6 O), In at 2.42 Å (6 O)", "Bader_charge_e": 0.57}]}, "end_over_the_start_eV": {"r²SCAN": 0.14, "HSE06": 0.2, "DD-PBE0": 0.2, "HISS": 0.25}, "barrier_eV": {"r²SCAN": 0.58, "HSE06": 0.59, "DD-PBE0": 0.59, "HISS": 0.65, "HSE06, relaxed": 0.58}, "barrier's_range_across_methods": {"eV": 0.07, "percent_of_their_mean": 12}, "zero-point_change_eV": -0.02, "other_saddles_that_slow_it": [{"over_r²SCAN's_highest_eV": {"r²SCAN": -0.02, "HSE06": -0.05, "DD-PBE0": -0.05, "HISS": -0.05}, "imaginary_wavenumber_cm⁻¹": 217, "zero-point_change_eV": -0.01, "prefactor_THz": {"100 °C": 2.7, "250 °C": 2.9, "400 °C": 3.1}}, {"over_r²SCAN's_highest_eV": {"r²SCAN": -0.1, "HSE06": 0.02, "DD-PBE0": 0.02, "HISS": 0.16}, "imaginary_wavenumber_cm⁻¹": 1164, "zero-point_change_eV": -0.13, "prefactor_THz": {"100 °C": 520.0, "250 °C": 120.0, "400 °C": 60.0}}], "rates": {"100 °C": {"prefactor_THz": 13.0, "log10_of_the_rate_per_second": {"r²SCAN": 4.7, "HSE06": 4.8, "DD-PBE0": 4.8, "HISS": 3.7, "HSE06, relaxed": 5.0}, "range_in_decades": 1.3, "H's_rate_over_D's": 1.1}, "250 °C": {"prefactor_THz": 13.0, "log10_of_the_rate_per_second": {"r²SCAN": 6.9, "HSE06": 7.0, "DD-PBE0": 7.0, "HISS": 6.1, "HSE06, relaxed": 7.2}, "range_in_decades": 1.0, "H's_rate_over_D's": 1.1}, "400 °C": {"prefactor_THz": 14.0, "log10_of_the_rate_per_second": {"r²SCAN": 8.1, "HSE06": 8.2, "DD-PBE0": 8.2, "HISS": 7.5, "HSE06, relaxed": 8.3}, "range_in_decades": 0.8, "H's_rate_over_D's": 1.1}}, "notes": ["At the end, relaxing in HSE06 led to another structure, with a move of 1.2 Å, so that has no value.", "Its rates, and H's over D's (in r²SCAN), count the other saddles given too, while the barrier and the prefactor beside them are those of r²SCAN's highest alone. A height over it is from single points at both saddles, as the search left them, with spin tested only at a narrow gap. Relaxed HSE06 takes HSE06's."]}, {"hop": "the proton moves to another O", "saddles_on_the_way": 4, "H_moves_Å": [3.84], "film's_change": {"furthest_move": "O by 1.19 Å", "move_over_0.5_Å": "3 O", "bonds_broken": "1 In–O", "bonds_made": "2 In–O"}, "saddle": {"its_unstable_mode_moves_most": "H", "hydrogen": [{"nearest_O_Å": 1.194, "next_O_Å": 1.3, "between_those_O_Å": 2.41, "nearest_O's_metals": "In at 2.17 Å (6 O), In at 2.18 Å (6 O), In at 2.19 Å (6 O), La at 3.17 Å (8 O)", "Bader_charge_e": 0.59}], "atoms_within_3.5_Å_of_the_moving_H_xyz": "H 0.00 0.00 0.00; O 1.02 0.03 0.62; O -0.62 -0.03 -1.14; In 1.35 0.99 -1.32; In 1.00 -2.10 0.11; O -1.44 0.89 1.75; O -1.15 -2.22 0.40; In 0.50 0.68 2.63; O 0.18 2.65 -0.85; O 1.79 -1.24 -1.85; La -2.27 1.55 -1.00; In -1.53 -1.97 -1.67; In -2.50 -1.10 1.64; O 1.12 -1.38 2.99", "imaginary_wavenumber_cm⁻¹": 1126}, "end": {"hydrogen_is": "a hydroxyl", "hydrogen": [{"nearest_O_Å": 0.99, "next_O_Å": 1.87, "between_those_O_Å": 2.72, "nearest_O's_metals": "In at 2.21 Å (6 O), In at 2.24 Å (6 O), In at 2.30 Å (6 O), La at 3.17 Å (8 O)", "Bader_charge_e": 0.59}]}, "end_over_the_start_eV": {"r²SCAN": 0.5, "HSE06": 0.5, "DD-PBE0": 0.51, "HISS": 0.53, "HSE06, relaxed": 0.48}, "barrier_eV": {"r²SCAN": 0.9, "HSE06": 0.98, "DD-PBE0": 0.99, "HISS": 1.13, "HSE06, relaxed": 0.94}, "barrier's_range_across_methods": {"eV": 0.23, "percent_of_their_mean": 23}, "zero-point_change_eV": -0.1, "rates": {"100 °C": {"prefactor_THz": 350.0, "log10_of_the_rate_per_second": {"r²SCAN": 2.4, "HSE06": 1.3, "DD-PBE0": 1.2, "HISS": -0.7, "HSE06, relaxed": 1.8}, "range_in_decades": 3.1, "H's_rate_over_D's": 4.9}, "250 °C": {"prefactor_THz": 93.0, "log10_of_the_rate_per_second": {"r²SCAN": 5.3, "HSE06": 4.5, "DD-PBE0": 4.4, "HISS": 3.1, "HSE06, relaxed": 4.9}, "range_in_decades": 2.2, "H's_rate_over_D's": 2.9}, "400 °C": {"prefactor_THz": 51.0, "log10_of_the_rate_per_second": {"r²SCAN": 7.0, "HSE06": 6.3, "DD-PBE0": 6.3, "HISS": 5.3, "HSE06, relaxed": 6.6}, "range_in_decades": 1.7, "H's_rate_over_D's": 2.3}}}, {"hop": "the proton moves to another O", "saddles_on_the_way": 4, "H_moves_Å": [4.21], "film's_change": {"furthest_move": "O by 1.24 Å", "move_over_0.5_Å": "2 O", "bonds_broken": "1 In–O and 1 La–O", "bonds_made": "3 In–O"}, "saddle": {"its_unstable_mode_moves_most": "H", "hydrogen": [{"nearest_O_Å": 1.212, "next_O_Å": 1.23, "between_those_O_Å": 2.37, "nearest_O's_metals": "In at 2.21 Å (6 O), La at 2.26 Å (7 O)", "Bader_charge_e": 0.58}], "atoms_within_3.5_Å_of_the_moving_H_xyz": "H 0.00 0.00 0.00; O 1.15 0.38 -0.04; O -0.89 -0.78 -0.34; In 1.18 -1.82 -0.11; In -0.31 -0.04 -2.33; O -1.15 0.78 2.08; La 0.47 2.31 0.91; O -1.11 1.78 -1.57; O 1.55 -1.21 -2.22; O 1.51 -1.67 1.93; In -2.92 -1.12 -0.83; In 0.05 -0.71 3.18", "imaginary_wavenumber_cm⁻¹": 1048}, "end": {"hydrogen_is": "a hydroxyl", "hydrogen": [{"nearest_O_Å": 1.004, "next_O_Å": 1.61, "between_those_O_Å": 2.61, "nearest_O's_metals": "In at 2.19 Å (5 O), In at 2.33 Å (5 O), In at 2.34 Å (6 O)", "Bader_charge_e": 0.61}]}, "end_over_the_start_eV": {"r²SCAN": -0.31, "HSE06": -0.32, "DD-PBE0": -0.31, "HISS": -0.29, "HSE06, relaxed": -0.31}, "barrier_eV": {"r²SCAN": 0.95, "HSE06": 0.92, "DD-PBE0": 0.93, "HISS": 0.99, "HSE06, relaxed": 0.92}, "barrier's_range_across_methods": {"eV": 0.08, "percent_of_their_mean": 8}, "zero-point_change_eV": -0.09, "rates": {"100 °C": {"prefactor_THz": 160.0, "log10_of_the_rate_per_second": {"r²SCAN": 1.3, "HSE06": 1.8, "DD-PBE0": 1.6, "HISS": 0.8, "HSE06, relaxed": 1.8}, "range_in_decades": 1.1, "H's_rate_over_D's": 3.5}, "250 °C": {"prefactor_THz": 60.0, "log10_of_the_rate_per_second": {"r²SCAN": 4.6, "HSE06": 4.9, "DD-PBE0": 4.8, "HISS": 4.2, "HSE06, relaxed": 4.9}, "range_in_decades": 0.7, "H's_rate_over_D's": 2.5}, "400 °C": {"prefactor_THz": 36.0, "log10_of_the_rate_per_second": {"r²SCAN": 6.4, "HSE06": 6.7, "DD-PBE0": 6.6, "HISS": 6.1, "HSE06, relaxed": 6.7}, "range_in_decades": 0.6, "H's_rate_over_D's": 2.1}}}]}, {"charge": "−1", "start": {"hydrogen_is": "H on metal", "hydrogen": [{"nearest_O_Å": 2.672, "its_metals": "In at 1.94 Å (5 O), In at 1.94 Å (5 O), La at 2.77 Å (6 O)", "Bader_charge_e": -0.5}]}, "search": "22 relaxations at neighbouring places, 18 NEBs and 25 saddles", "ionising": "It can give electrons to the conduction band, as it becomes a hydroxyl. In r²SCAN the lowest such way found has its top 1.38 eV over the start. That is only an upper bound, and has no rate, since the band lies well over its true edge at this k-point.", "hops": [{"hop": "H moves among the metals", "saddles_on_the_way": 1, "at_the_highest": "a rearrangement on the way", "H_moves_Å": [1.66], "film's_change": {"furthest_move": "O by 1.70 Å", "move_over_0.5_Å": "3 O", "bonds_broken": "3 In–O", "bonds_made": "3 In–O and 1 La–O"}, "saddle": {"its_unstable_mode_moves_most": "H", "hydrogen": [{"nearest_O_Å": 2.424, "its_metals": "In at 2.00 Å (5 O), In at 2.36 Å (5 O), In at 2.37 Å (5 O)", "Bader_charge_e": -0.51}], "atoms_within_3.5_Å_of_the_moving_H_xyz": "H 0.00 0.00 0.00; In -1.19 0.35 1.56; In 2.02 -0.83 0.91; In -1.02 0.37 -2.10; O -0.15 2.07 -1.26; O 0.48 -0.56 2.42; O -1.79 -1.68 0.83; O 2.61 0.59 -0.81; O -0.13 -1.49 -2.40; O -0.62 2.44 1.37; La 1.61 2.42 0.30; O 1.87 -2.22 -0.62; O -2.96 1.07 0.31", "imaginary_wavenumber_cm⁻¹": 143}, "end": {"hydrogen_is": "H on metal", "hydrogen": [{"nearest_O_Å": 2.349, "its_metals": "In at 1.83 Å (5 O), In at 2.00 Å (5 O)", "Bader_charge_e": -0.45}]}, "end_over_the_start_eV": {"r²SCAN": 0.13, "HSE06": 0.07, "DD-PBE0": 0.08, "HISS": 0.0, "HSE06, relaxed": 0.09}, "barrier_eV": {"r²SCAN": 0.32, "HSE06": 0.33, "DD-PBE0": 0.33, "HISS": 0.35, "HSE06, relaxed": 0.35}, "barrier's_range_across_methods": {"eV": 0.03, "percent_of_their_mean": 9}, "zero-point_change_eV": -0.05, "rates": {"100 °C": {"prefactor_THz": 48.0, "log10_of_the_rate_per_second": {"r²SCAN": 9.3, "HSE06": 9.2, "DD-PBE0": 9.2, "HISS": 9.0, "HSE06, relaxed": 8.9}, "range_in_decades": 0.4, "H's_rate_over_D's": 1.3}, "250 °C": {"prefactor_THz": 39.0, "log10_of_the_rate_per_second": {"r²SCAN": 10.5, "HSE06": 10.4, "DD-PBE0": 10.4, "HISS": 10.2, "HSE06, relaxed": 10.2}, "range_in_decades": 0.3, "H's_rate_over_D's": 1.2}, "400 °C": {"prefactor_THz": 35.0, "log10_of_the_rate_per_second": {"r²SCAN": 11.1, "HSE06": 11.1, "DD-PBE0": 11.1, "HISS": 10.9, "HSE06, relaxed": 10.9}, "range_in_decades": 0.2, "H's_rate_over_D's": 1.2}}}, {"hop": "H moves among the metals", "saddles_on_the_way": 2, "H_moves_Å": [3.06], "film's_change": {"furthest_move": "O by 1.72 Å", "move_over_0.5_Å": "7 O", "bonds_broken": "5 In–O and 1 La–O", "bonds_made": "4 In–O and 1 La–O"}, "saddle": {"its_unstable_mode_moves_most": "H", "hydrogen": [{"nearest_O_Å": 2.385, "its_metals": "In at 1.69 Å (4 O), La at 2.29 Å (6 O)", "Bader_charge_e": -0.38}], "atoms_within_3.5_Å_of_the_moving_H_xyz": "H 0.00 0.00 0.00; In -1.50 -0.79 0.01; La 1.28 1.45 -1.22; O -0.77 2.21 -0.47; O -0.01 -2.34 0.62; O 2.54 -0.28 0.49; In 1.85 -1.94 -0.60; O 0.64 1.73 2.07; O -0.55 0.71 -2.69; O 2.29 -0.46 -2.29; O -2.76 -0.98 1.66; In 2.32 0.48 2.43; O -3.24 0.05 -1.15; O -2.03 -2.60 -1.03", "imaginary_wavenumber_cm⁻¹": 194}, "end": {"hydrogen_is": "H on metal", "hydrogen": [{"nearest_O_Å": 2.535, "its_metals": "In at 1.81 Å (5 O), In at 1.91 Å (5 O)", "Bader_charge_e": -0.45}]}, "end_over_the_start_eV": {"r²SCAN": 0.51, "HSE06": 0.53, "DD-PBE0": 0.52, "HISS": 0.57, "HSE06, relaxed": 0.55}, "barrier_eV": {"r²SCAN": 1.03, "HSE06": 1.02, "DD-PBE0": 1.02, "HISS": 1.11, "HSE06, relaxed": 1.04}, "barrier's_range_across_methods": {"eV": 0.09, "percent_of_their_mean": 9}, "zero-point_change_eV": -0.02, "rates": {"100 °C": {"prefactor_THz": 40.0, "log10_of_the_rate_per_second": {"r²SCAN": -0.3, "HSE06": -0.2, "DD-PBE0": -0.2, "HISS": -1.4, "HSE06, relaxed": -0.5}, "range_in_decades": 1.3, "H's_rate_over_D's": 1.0}, "250 °C": {"prefactor_THz": 46.0, "log10_of_the_rate_per_second": {"r²SCAN": 3.8, "HSE06": 3.8, "DD-PBE0": 3.8, "HISS": 2.9, "HSE06, relaxed": 3.6}, "range_in_decades": 0.9, "H's_rate_over_D's": 1.1}, "400 °C": {"prefactor_THz": 50.0, "log10_of_the_rate_per_second": {"r²SCAN": 6.0, "HSE06": 6.1, "DD-PBE0": 6.1, "HISS": 5.4, "HSE06, relaxed": 5.9}, "range_in_decades": 0.7, "H's_rate_over_D's": 1.1}}}]}], "note_on_the_runs": "A run of rough relaxations has up to four, with the time of all and the steps of the longest.", "run_times": ["rough r²SCAN relaxations of a search, in our DFT code, 10 runs (151 atoms): 247 to 670 s each on 4 vCPUs (AMD EPYC, Intel Xeon).", "rough r²SCAN bands, with their saddles and descents, in our DFT code, 49 runs (151 atoms): 178 to 7,501 s each on 4 vCPUs (AMD EPYC, Intel Xeon).", "r²SCAN saddle search and single point, in our DFT code, 6 runs (151 atoms): 173 to 460 s each on 8 vCPUs (AMD EPYC, Intel Xeon).", "single points in HSE06, DD-PBE0, HISS, with the search for lower states, in our DFT code, 10 runs (151 atoms): 584 to 1,758 s each on 16 vCPUs (AMD EPYC, Intel Xeon).", "HSE06 saddle search and single point, in our DFT code, 5 runs (151 atoms): 640 to 3,904 s each on 16 vCPUs (AMD EPYC, Intel Xeon).", "r²SCAN relaxation and single point, in our DFT code, 5 runs (151 atoms): 240 to 400 s each on 8 vCPUs (Intel Xeon).", "HSE06 relaxation and single point, in our DFT code, 5 runs (151 atoms): 362 to 540 s each on 16 vCPUs (AMD EPYC, Intel Xeon).", "the whole cell's rough r²SCAN force constants, by finite differences, in our DFT code, 9 runs (151 atoms): 147 to 186 s each on one H100.", "single points in r²SCAN, HSE06, DD-PBE0, HISS, with the search for lower states, in our DFT code, 3 runs (151 atoms): 43 to 48 s each on one H100."]}